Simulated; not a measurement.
{"formula": "Cs3Ba2PaS6", "space_group": "C2/m", "property": "relaxed structure and formation energy", "method": {"name": "r²SCAN+rVV10", "program": "dft", "known_error": "On compounds of Pa to Cm in our tests, with or without rVV10, it missed over 50 measured formation enthalpies by 0.07 to 0.08 eV per atom and 147 volumes by 2.2% on average. Its competing phases and elements may have used any of our builds. Put on one zero, their energies agreed within 0.13 meV per atom in nine of ten, but about one magnetic run in fifty ended in another state."}, "notes": ["A learned potential took the relaxation's first steps, and DFT finished it. No distortion of lower symmetry was looked for, except any that an order of spins or orbitals brings, so the crystal may be unstable against one.", "The values with spin–orbit coupling rest on a further run, with no atom moved. All the others leave it out. With Pa to Cm we haven't tested the coupling's effect on the formation energy against measurement, and it can differ much between functionals and between programs.", "The hull is built from a list of measured and predicted phases of these elements, in the same method. Most of those were relaxed by a learned potential and then loosely by DFT, which in a few left the potential's cell as it was.", "In our tests the cohesive energies of Th to Cm missed by up to 1 eV per atom.", "A label such as Cs1 counts that element's sites, in the structure's order.", "The formation energy is relative to bcc Cs, bcc Ba, tetragonal Pa and orthorhombic S₈.", "Our list of phases has no other structure of this formula, so none was compared.", "Few compounds of Pa have been made, so a missing competing phase is likelier than usual.", "Protactinium has no stable isotope, so this crystal is radioactive.", "The gap in r²SCAN+rVV10 is typically 20 to 30% too narrow, by our tests.", "With spin–orbit coupling a gap in r²SCAN+rVV10 is usually too narrow, so it needn't be nearer the real one than the gap without."], "values": {"formation_energy_eV_per_atom": -2.003, "energy_above_hull_meV_per_atom": 0, "cohesive_energy_eV_per_atom": 4.68, "band_gap_eV": 2.33, "gap_is_direct": true, "least_direct_gap_eV": 2.33, "density_g_per_cm3": 4.49, "volume_Å3_per_atom": 33.78, "magnetic_order": "none", "formation_energy_with_spin_orbit_eV_per_atom": -2.009, "band_gap_with_spin_orbit_eV": 2.21, "least_direct_gap_with_spin_orbit_eV": 2.21, "dimensions_of_bonding": 3, "is_polar": false, "nearest_neighbours_Å": {"Pa–S": 2.68, "Ba–S": 3.14, "Cs–S": 3.44}, "neighbours": {"Cs1": "6 S (4 at 3.44 and 2 at 3.80 Å)", "Cs2": "6 S (2 at 3.45, 2 at 3.48 and 2 at 3.73 Å)", "Ba": "6 S (2 at 3.14, 2 at 3.15 and 2 at 3.16 Å) [BaS₆ octahedron, angles 73 to 99°]", "Pa": "6 S (4 at 2.68 and 2 at 2.69 Å) [PaS₆ octahedron]", "S1": "1 Pa at 2.69 Å, 2 Ba at 3.16 Å and 3 Cs (2 at 3.48 and 1 at 3.80 Å)", "S2": "1 Pa at 2.68 Å, 2 Ba at 3.14 and 3.15 Å and 3 Cs (1 at 3.44, 1 at 3.45 and 1 at 3.73 Å)"}, "lowest_mixture_of_other_formulas": [{"formula": "Cs3PaS4", "space_group": "Cmmm", "share_of_atoms": 0.667, "formation_energy_eV_per_atom": -1.668, "structure_is_from": "Alexandria"}, {"formula": "BaS", "space_group": "Fm-3m", "share_of_atoms": 0.333, "formation_energy_eV_per_atom": -2.448, "structure_is_from": "the Materials Project"}], "energy_above_that_mixture_meV_per_atom": -75}, "structure": {"cell": {"a": 7.703, "b": 13.277, "c": 8.327, "beta": 107.8}, "sites": [["Cs", "2a", 0, 0, 0], ["Cs", "4g", 0, 0.3246, 0], ["Ba", "4h", 0, 0.1657, 0.5], ["Pa", "2d", 0, 0.5, 0.5], ["S", "4i", 0.2793, 0, 0.6951], ["S", "8j", 0.2074, 0.356, 0.6906]], "relaxed_in": "r²SCAN+rVV10", "before_relaxation": {"source": "a calculated one from the Alexandria database", "space_group": "C2/m", "cell": {"a": 7.796, "b": 13.472, "c": 8.432, "beta": 107.96}, "sites": [["Cs", "2a", 0, 0, 0], ["Cs", "4g", 0, 0.3293, 0], ["Ba", "4h", 0, 0.1662, 0.5], ["Pa", "2d", 0, 0.5, 0.5], ["S", "4i", 0.2791, 0, 0.691], ["S", "8j", 0.2062, 0.357, 0.6894]]}}, "notes_on_the_results": {"notes": ["Through its 6 S, Ba shares edges with 3 Ba and 3 Pa. Through its 6 S, Pa shares edges with 6 Ba. That count leaves out Cs.", "The relaxed crystal is itself among the listed phases, one from Alexandria.", "No moments survive from a start with parallel spins.", "The band gap is direct, at a point near k = (0.08, 1, 0.33). The conduction bands are as low at the zone-boundary point k = (0, 1, 0.5), to within 0.01 eV. Here k is in the reciprocal axes of the conventional cell."]}, "run_times": {"relaxation_and_ground_state": ["The learned potential PET-MAD, first guess at the structure, which DFT may not use (12 atoms): 8 s on 4 vCPUs (Intel Xeon).", "r²SCAN+rVV10 single point, 2 runs (12 atoms, 3×3×3 k-mesh): 8 s and 31 s (spin-polarised) on 4 vCPUs.", "r²SCAN+rVV10 single point (12 atoms, 100 k-points): 13 s on 16 vCPUs (Intel Xeon).", "r²SCAN+rVV10 relaxation (12 atoms, 3×3×3 k-mesh, 5 steps): 16 s on 16 vCPUs (Intel Xeon).", "r²SCAN+rVV10 single point with band energies, 3 runs (12 atoms, 3×3×3 k-mesh): from 7 s (bands at 64 k-points) to 15 s (bands at 52 k-points) on 16 vCPUs (AMD EPYC), summing to 31 s.", "r²SCAN+rVV10+SOC single point with band energies, 2 runs (12 atoms, 3×3×3 k-mesh): 10 s (with a search for the band edges over many further k-points) and 11 s (bands at 12 k-points) on 16 vCPUs.", "Together these used 25 vCPU-minutes."]}}